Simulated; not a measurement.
{"formula": "BaHfF6", "space_group": "Cmme", "property": "point defect", "of": {"defect": "interstitial F"}, "method": {"name": "HSE06 supercell at one k-point, with the atoms held where r²SCAN left them after a search in PBEsol, and corrected for its size", "program": "VASP 6.6.1, with our DFT code for the band gap and the permittivities, and pydefect 0.10.1 for the correction"}, "notes": ["Charges from +1 to −1 were calculated, in a supercell of 96 atoms whose images lie 10.9 Å apart. There, at one mean-value k-point, away from Γ, VASP relaxed eleven defect structures with PBEsol, and then, with r²SCAN, the best at each charge that the defect held. A relaxation stops, often at its first step in the second functional, once it is predicted to gain under 4 meV more in the first or 8 meV in the second, and that gain is counted. One that runs out of steps may have up to 50 meV left. The size correction (after Kumagai and Oba) uses a static permittivity of 8.2 to 13.3 by axis.", "Each charge's spin was chosen at a k-point that splits degenerate levels, and in PBEsol unless another came close there, so a higher one may be the true one. Only its likeliest places were calculated, so a lower one may have been missed. Only the nearest neighbours are listed, so longer bonds may be left out.", "The remaining notes are on the crystal's structure and ground state.", "The gap of a halide in r²SCAN is typically 25 to 35% too narrow, by our tests.", "With spin–orbit coupling a gap in r²SCAN is usually too narrow, so it needn't be nearer the real one than the gap without."], "caution": "Some of these results are doubtful; see the notes after them.", "structure": {"cell": {"a": 7.578, "b": 11.487, "c": 5.459}, "sites": [["Ba", "4g", 0, 0.25, 0.4375], ["Hf", "4a", 0.25, 0, 0], ["F", "8m", 0, 0.0656, 0.1571], ["F", "16o", 0.1922, 0.1259, 0.7525]], "relaxed_in": "r²SCAN", "starting_structure": "a calculated one from the Materials Project"}, "values": {"host_band_gap_eV": 9.53, "stable_charges": [1, 0, -1], "transition_levels": [{"charges": "+1/0", "above_valence_band_eV": 0.94, "below_conduction_band_eV": 8.59}, {"charges": "0/-1", "above_valence_band_eV": 2.36, "below_conduction_band_eV": 7.16}]}, "ground_state": {"method": "r²SCAN", "program": "our DFT code", "energy_above_hull_meV_per_atom": 9, "magnetic_order": "none"}, "notes_on_the_results": {"notes": ["VASP then ran HSE06 on three of the defect's structures and on the perfect cell, with the atoms held. Those are the states that were stable in r²SCAN or might become so, and the hybrid hasn't tested any other charge. The valence-band top is the perfect cell's highest level, moved by r²SCAN's step from its k-point to the true top, and the gap of 9.5 eV is HSE06's by our DFT code. These values leave out spin–orbit coupling, which narrows the ground state's gap by 0.13 eV.", "As the Fermi level rises through the gap, the defect's charge goes from +1 to 0, then −1. (+1/0) lies 0.94 eV above the valence-band top and 8.59 eV below the conduction-band bottom. (0/−1) lies 2.36 eV above the valence-band top and 7.16 eV below the conduction-band bottom.", "Counting from the valence-band top, the study from r²SCAN's energies, in the same gap, has (+1/0) at 1.22 eV; (0/−1) at 2.43 eV.", "At a charge of −1, it has 1 Hf at 2.03 Å, 2 F at 2.37 to 2.46 Å and 1 Ba at 2.75 Å, and one F atom has moved 1.0 Å away from it. At a charge of 0, with one unpaired electron and 96% of the atoms' spin on two F, it has 1 F at 1.92 Å and 1 Hf at 2.17 Å, and one F atom has moved 0.8 Å away from it. At a charge of +1, it has 2 F at 1.71 Å.", "At a charge of +1, HSE06 leaves a force of 0.7 eV/Å, net of any in the perfect cell, on an atom, so that state might gain up to some tenths of an eV by relaxing.", "In the study in r²SCAN, the last hole at a charge of +1 is bound hardly more deeply, if at all, than one that traps itself in the perfect crystal, which gains 2.17 eV with its self-interaction avoided. So it may belong or pass to the host, and that charge may not be stable. HSE06 often makes so wide a gap too narrow, by a few tenths of an eV or, in the widest, by over 2 eV, so levels may lie further from one edge or both than is given, and one just inside the true gap may be missed.", "The remaining notes are on the crystal's structure and ground state.", "The crystal lies 9 meV per atom above another structure of this formula, one built by analogy with a form of BaZrF₆, in space group P2_1/c."], "on_the_method": {"known_error": "This sort of defect wasn't checked systematically, but donors' levels deeper than 0.1 eV were 0.3 eV from measured ones on average, and anion vacancies' 0.5 eV."}}, "run_times": {"this_property": ["Our DFT code, r²SCAN single point (16 atoms, 48 k-points): 10 s on 4 vCPUs (AMD EPYC).", "Our DFT code, HSE06 single point with band energies (16 atoms, 36 k-points, bands at 4 k-points): 68 s on 16 vCPUs (AMD EPYC).", "Our DFT code, r²SCAN single point with band energies (16 atoms, 90 k-points, bands at 4 k-points): 14 s on 4 vCPUs (AMD EPYC).", "Our DFT code, r²SCAN DFPT Γ-point phonons, permittivity and Born charges with their ground state (16 atoms, 48 k-points, further k-points of its own for the field's response): 31 s on 16 vCPUs (AMD EPYC).", "pydefect, finite-size charge corrections, 14 runs: 2 to 3 s each on 4 vCPUs (AMD EPYC), summing to 34 s.", "Its runs, timed or not, include those on the perfect crystal, and the semilocal search for the defect's structures."]}}